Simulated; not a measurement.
{"formula": "LaH2", "space_group": "Fm-3m", "property": "relaxed structure and ground state", "method": {"name": "LAK", "program": "VASP 6.6.1", "in_general": "The crystal is relaxed with density functional theory in VASP, a plane-wave PAW code, using LAK, a meta-GGA functional, with spin. DFT starts from a learned potential's guess (PET-MAD or PET-OMat) where that lies near the starting structure, and from the starting structure too where the guess goes far. A few collinear magnetic orders are tried wherever a moment survives, and the relaxation keeps the starting symmetry unless such an order lowers it. All this is at 0 K, for perfectly ordered crystals, without zero-point energy, spin–orbit coupling, a Hubbard U or long-range dispersion forces. VASP gives the energies, forces and stresses, and our own optimiser moves the atoms and the cell, with the stress corrected for the finite cutoff."}, "values": {"volume_Å3_per_atom": 15.77, "density_g_per_cm3": 4.95, "formation_energy_eV_per_atom": -0.736, "band_gap_eV": 0.0, "magnetic_order": "ferromagnetic", "net_spin_moment_μB_per_formula_unit": 0.11, "largest_atomic_spin_moment_μB": 0.02}, "structure": {"cell": {"a": 5.741}, "sites": [["La", "4a", 0, 0, 0], ["H", "8c", 0.25, 0.25, 0.25]], "relaxed_in": "LAK", "starting_structure": "a measured one from the Crystallography Open Database", "before_relaxation": {"space_group": "Fm-3m", "cell": {"a": 5.658}, "sites": [["La", "4a", 0, 0, 0], ["H", "8c", 0.25, 0.25, 0.25]]}}, "measured": ["Measured at an unlisted temperature: a = 5.658 Å (Zeitschrift für Physikalische Chemie (Frankfurt Am Main) 114, 45, 1979; COD 1538926). The relaxed volume is 4.5% larger."], "notes_on_the_results": {"notes": ["Relaxed LaH₂: space group Fm-3m, 3 atoms in the primitive cell, 15.77 Å³ per atom, 4.95 g/cm³", "Neighbours: La has 8 H at 2.49 Å [LaH₈ cube]. H has 4 La at 2.49 Å.", "Formation energy: −0.736 eV per atom, from double hcp La (space group P6_3/mmc, antiferromagnetic in LAK, unlike the real metal) and H₂ molecules.", "Magnetism: undecided, since the lowest states are too close to rank with confidence. The results here are for one of them, which is ferromagnetic, with a net moment of 0.11 μB per formula unit (μ₀M = 0.026 T). It lies between the atoms. DFT often gives a metal weak moments that the real one lacks, so these may not be real.", "This is the lowest state found from two collinear starts. On the structure relaxed from parallel spins, rougher runs with fewer k-points give the states these energies in meV per La: parallel, 0; no moments, +5.6. With each relaxed and with the full k-points, the best other state lies 1.4 meV per La higher. Most of the moment lies outside the spheres of the atoms that count as magnetic, so these energies aren't couplings between those atoms' spins, and aren't counted as such.", "Band gap (LAK): none, so it is a metal. The density of states at the Fermi level, averaged over about 0.1 eV, is 0.30 per eV per atom. Its spin polarisation is 7%, in favour of the minority spin."]}, "run_times": {"this_calculation": ["VASP, LAK single point, 3 runs (3 atoms, light settings): from 20 s (5×5×5 k-mesh, spin-polarised) to 26 s (8×8×8 k-mesh, spin-polarised) on 4 vCPUs (Intel Xeon), summing to 71 s.", "The learned potential PET-OMat, finite-difference Hessian to precondition DFT's relaxation, 4 runs (3 atoms): 9 to 10 s each on 4 vCPUs (AMD EPYC), summing to 38 s.", "VASP, LAK relaxation, 4 runs (3 atoms, 3 steps): from 69 s (13×13×13 k-mesh) to 5.2 min (13×13×13 k-mesh, spin-polarised) on 4 vCPUs (Intel Xeon), summing to 9.8 min.", "VASP, LAK single point with band energies (3 atoms, 13×13×13 k-mesh, bands at 96 k-points, spin-polarised): 85 s on 4 vCPUs (Intel Xeon).", "Together these used 52 vCPU-minutes."]}}